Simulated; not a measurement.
{"formula": "MgCdO2", "space_group": "Cm", "property": "point defect", "of": {"defect": "Cl on O's site", "site": ["O", "2a", 0.3088, 0, 0.4593]}, "method": {"name": "HSE06 supercell at one k-point, with the atoms held where r²SCAN left them after a search in PBEsol, and corrected for its size", "program": "VASP 6.6.1, with our DFT code for the band gap and the permittivities, and pydefect 0.10.1 for the correction"}, "notes": ["Only the nearest neighbours are listed, so longer bonds may be left out.", "The remaining notes are on the crystal's structure and ground state.", "The gap of an oxide of Zn, Cd, In or tetravalent Sn in r²SCAN is often half the real one."], "caution": "Some of these results are doubtful; see the notes after them.", "values": {"host_band_gap_eV": 2.42, "stable_charges": [1, 0], "transition_levels": [{"charges": "+1/0", "above_valence_band_eV": 2.36, "below_conduction_band_eV": 0.06, "kind": "shallow donor"}]}, "structure": {"cell": {"a": 11.229, "b": 3.363, "c": 5.952, "beta": 99.67}, "sites": [["Mg", "2a", 0, 0, 0], ["Mg", "2a", 0.2581, 0, 0.7583], ["Cd", "2a", 0.5074, 0, 0.5137], ["Cd", "2a", 0.7488, 0, 0.2342], ["O", "2a", 0.0811, 0, 0.7308], ["O", "2a", 0.3088, 0, 0.4593], ["O", "2a", 0.549, 0, 0.1668], ["O", "2a", 0.8222, 0, 0.9148]], "relaxed_in": "r²SCAN", "starting_structure": "a calculated one from the Alexandria database"}, "ground_state": {"method": "r²SCAN", "program": "our DFT code", "energy_above_hull_meV_per_atom": 121, "magnetic_order": "none"}, "notes_on_the_results": {"notes": ["Charges from +1 to −1 were calculated, in a supercell of 72 atoms whose images lie 10.1 Å apart. There, at one mean-value k-point, away from Γ, VASP relaxed ten defect structures with PBEsol, and then, with r²SCAN, the best at each charge that the defect held. A relaxation stops, often at its first step in the second functional, once it is predicted to gain under 4 meV more in the first or 8 meV in the second, and that gain is counted. One that runs out of steps may have up to 50 meV left. The size correction (after Kumagai and Oba) uses a static permittivity of 7.3 to 8.1 by axis. Of three sites it is on the one that is lowest at a charge of +1, by 0.27 and 0.46 eV in PBEsol. Its other charges were started only there, and on another site its levels may differ. Of the four sites that O has, only three were calculated.", "VASP then ran HSE06 on two of the defect's structures and on the perfect cell, with the atoms held. Those are the states that were stable in r²SCAN or might become so, and the hybrid hasn't tested any other charge. The valence-band top is the perfect cell's highest level, moved by r²SCAN's step from its k-point to the true top, and the gap of 2.4 eV is HSE06's by our DFT code.", "As the Fermi level rises through the gap, the defect's charge goes from +1 to 0. (+1/0) is shallow: no deeper state of its electron was found, and a hydrogen-like model with a calculated band mass of 0.27 free-electron masses binds it by roughly 0.062 eV. No negative state was found to be stable in the gap.", "Counting from the valence-band top, the study from r²SCAN's energies, in the same gap, has (+1/0) shallow, about 0.062 eV from the conduction-band bottom by a hydrogen-like model.", "At a charge of +1, it has 1 Mg at 2.39 Å and 3 Cd at 2.56 to 2.61 Å, where O had 1 Mg at 1.96 Å and 3 Cd at 2.19 Å.", "In HSE06 some of the charge is in a band at a charge of 0, so that state is left out.", "At a charge of −1 the extra electrons spread widely from each of the search's usual starting structures that settled in PBEsol, whose conduction band lies too low. So three distorted starting structures were relaxed again at a k-point where that band lies 0.63 eV higher. None gave a settled structure with those electrons localised in the gap. A DX centre isn't ruled out.", "These further numbers aren't settled. A state at a charge of 0 isn't counted, since some of the charge is in a band. If it is counted, then by HSE06's own states, at +1 and 0, (+1/0) lies 0.66 eV inside the conduction band. The energy of so spread an electron depends on the cell. At its one k-point, the perfect crystal's lowest empty level lies 0.98 eV above the conduction-band bottom, and the electron gains up to 0.13 eV by exchange with itself.", "A shallow level's depth isn't the hybrid's own, since the model takes its mass and permittivity from the study in r²SCAN. HSE06 often makes so wide a gap too narrow, by a few tenths of an eV or, in the widest, by over 2 eV, so levels may lie further from one edge or both than is given, and one just inside the true gap may be missed.", "The remaining notes are on the crystal's structure and ground state.", "Another structure of this formula, one from OQMD in space group R-3m, lies 62 meV per atom below the crystal."], "on_the_method": {"known_error": "Twenty donors' levels were 0.13 eV from measured ones on average, but the eight deeper than 0.1 eV were 0.3 off and the worst 1.2."}}, "run_times": {"this_property": ["Our DFT code, r²SCAN single point (8 atoms, 80 k-points): 5 s on 4 vCPUs (AMD EPYC).", "Our DFT code, HSE06 single point (8 atoms, 128 k-points): 41 s on 16 vCPUs (AMD EPYC).", "Our DFT code, r²SCAN single point with band energies (8 atoms, 225 k-points, bands at 4 k-points): 7 s on 4 vCPUs (AMD EPYC).", "Our DFT code, r²SCAN DFPT Γ-point phonons, permittivity and Born charges with their ground state (8 atoms, 216 k-points, further k-points of its own for the field's response): 83 s on 16 vCPUs (AMD EPYC).", "pydefect, finite-size charge corrections, 10 runs: 2 to 3 s each on 4 vCPUs (AMD EPYC), summing to 26 s.", "Its runs, timed or not, include those on the perfect crystal, and the semilocal search for the defect's structures."]}}